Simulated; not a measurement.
{"formula": "HAsO2", "space_group": "Pna2_1", "property": "band gap", "method": {"name": "HSE06, without phonons or spin–orbit coupling, but for the values that name the coupling", "program": "dft", "known_error": "In our tests on crystals other than halides to which it gave 4 to 6 eV, HSE06 missed 14 measured band gaps by 0.4 eV on average, nearly always too narrow, and 28 edges of absorption by as much, either way."}, "notes": ["HSE06's band edges were sought on its k-mesh, at points where the ground state's bands lie at or near their edges, and where its own levels pointed to a narrower gap. So a place that symmetry doesn't fix is usually taken from those bands, and is only rough.", "Coordinates of k are in the reciprocal axes of the conventional cell."], "caution": "The crystal's structure or ground state is in some doubt; see the notes after the results.", "structure": {"cell": {"a": 8.735, "b": 5.002, "c": 4.516}, "sites": [["H", "4a", 0.0222, 0.0252, 0], ["As", "4a", 0.1188, 0.4233, 0.2032], ["O", "4a", -0.0733, 0.9272, 0.6892], ["O", "4a", 0.0681, 0.4605, 0.5839]], "relaxed_in": "r²SCAN+rVV10", "starting_structure": "a calculated one from the Alexandria database"}, "values": {"band_gap_eV": 5.06, "gap_type": "indirect", "valence_top_at": "Γ", "conduction_bottom_at": "near k = (0, 0.2, 0)", "least_direct_gap_eV": 5.09, "least_direct_gap_at": "Γ", "band_gap_with_spin_orbit_eV": 5.02}, "ground_state": {"method": "r²SCAN+rVV10", "program": "dft", "energy_above_hull_meV_per_atom": 17, "band_gap_eV": 4.12, "magnetic_order": "none"}, "notes_on_the_results": {"notes": ["At their nearest, the two edges' k-points lie 0.25 Å⁻¹ apart.", "The gap with spin–orbit coupling is HSE06's, less the 0.04 eV that the coupling takes from the gap in r²SCAN on this structure.", "The remaining notes are on the crystal's structure and ground state.", "The crystal's relaxation moved far from the starting structure."]}, "run_times": {"this_property": ["HSE06 single point with band energies (16 atoms, 32 k-points, bands at 2 k-points): 29 s on 16 vCPUs (AMD EPYC).", "r²SCAN single point, 2 runs (16 atoms): 6 s (48 k-points) and 13 s (180 k-points) on 4 vCPUs (AMD EPYC).", "r²SCAN single point with band energies (16 atoms, 48 k-points, bands at 87 k-points): 9 s on 16 vCPUs (AMD EPYC).", "r²SCAN single point with band energies (16 atoms, 48 k-points, bands at 11 k-points): 7 s on 4 vCPUs (AMD EPYC).", "r²SCAN+SOC single point with band energies (16 atoms, 48 k-points, with a search for the band edges over many further k-points): 21 s on 16 vCPUs (AMD EPYC).", "Together these used 17 vCPU-minutes.", "Of these, the runs added for a study of the band edges with spin–orbit coupling (methods run: r²SCAN, r²SCAN+SOC) used 9.7 vCPU-minutes.", "A calculation may also rest on runs that weren't added for it."]}}